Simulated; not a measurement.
{"formula": "SrEuH2Br2", "space_group": "P4mm", "property": "electric field gradients and quadrupole couplings", "method": {"name": "r²SCAN", "program": "dft", "known_error": "In our tests on 74 crystals, none a known magnet or with a U, 83 quadrupole couplings lay typically 10% from the measured ones, but small ones can be far off, and in four salts with nearly degenerate d orbitals Fe's Mössbauer splittings were mostly 1.6 to 3 times too large."}, "notes": ["The gradients are for atoms at rest. Vzz is the tensor's principal value of largest size. A coupling is the size of eQVzz/h, for the isotope's tabulated quadrupole moment Q (Stone, IAEA, INDC(NDS)-0833, 2021). A site's number counts its element's sites in the structure's order.", "Spin–orbit coupling is left out, which can move the gradients at and beside Eu. In our tests it moved some heavy elements' by next to nothing, and Bi's in Bi₂Se₃ by over half.", "We haven't compared a gradient at Eu with measurement, so the known error doesn't cover it.", "The gradients are those of the magnetic state, whose order, uneven filling of the orbitals or slight distortion can give a site a gradient or an asymmetry that the structure's symmetry forbids. Where it makes a site's atoms differ, the largest is given. An NQR line leaves out the hyperfine field of that order, which would split it.", "Our tests had no ²H.", "The remaining notes are on the crystal's structure and ground state.", "r²SCAN can make the volume of a compound of divalent Eu 5% too small.", "r²SCAN puts europium's filled 4f states too high, so the real gap may be much wider than r²SCAN's.", "r²SCAN can choose the wrong magnetic order, or give one to a crystal that really has none."], "caution": "The crystal's structure or ground state is in some doubt; see the notes after the results.", "values": {"sites": {"Sr": {"Vzz_1e21_V_per_m2": 1.95, "asymmetry": 0.0, "isotope": "87Sr", "quadrupole_coupling_size_MHz": 14.4, "highest_NQR_line_MHz": 2.39}, "Eu": {"Vzz_1e21_V_per_m2": 5.48, "asymmetry": 0.0, "isotope": "151Eu", "quadrupole_coupling_size_MHz": 120, "highest_NQR_line_MHz": 35.9}, "H": {"Vzz_1e21_V_per_m2": 0.019, "asymmetry": 0.55, "isotope": "2H", "quadrupole_coupling_size_MHz": 0.0013, "highest_NQR_line_MHz": 0.0012}, "Br1": {"Vzz_1e21_V_per_m2": -2.31, "asymmetry": 0.0, "Vzz_axis": "along c (towards a neighbouring Sr)", "isotope": "79Br", "quadrupole_coupling_size_MHz": 17.3, "highest_NQR_line_MHz": 8.64}, "Br2": {"Vzz_1e21_V_per_m2": -0.88, "asymmetry": 0.0, "Vzz_axis": "along c (towards a neighbouring Eu)", "isotope": "79Br", "quadrupole_coupling_size_MHz": 6.57, "highest_NQR_line_MHz": 3.29}}}, "structure": {"cell": {"a": 4.18, "c": 7.31}, "sites": [["Sr", "1a", 0, 0, 0], ["Eu", "1b", 0.5, 0.5, 0.3721], ["H", "2c", 0.5, 0, 0.1894], ["Br", "1a", 0, 0, 0.5305], ["Br", "1b", 0.5, 0.5, 0.8368]], "relaxed_in": "r²SCAN", "starting_structure": "a calculated one from the Open Quantum Materials Database"}, "ground_state": {"method": "r²SCAN", "program": "dft", "energy_above_hull_meV_per_atom": 2, "magnetic_order": "ferromagnetic", "kind_of_order_is_decided_in_this_method": false}, "notes_on_the_results": {"notes": ["By Löwdin's projections, Br1's p orbital along the axis of Vzz holds 1.80 electrons, and the two across it 1.78 each on average; Br2's p orbital along the axis of Vzz holds 1.79 electrons, and the two across it 1.79 each on average. These counts move charge from anions to cations, so they compare only between sites with like neighbours, and to about 0.03 electron. In our tests an imbalance of under 0.2 electron followed the gradient poorly.", "The remaining notes are on the crystal's structure and ground state.", "The magnetic order is undecided, since the lowest states are too close to rank with confidence.", "The gap depends on the order: in r²SCAN and on the same k-points, another state, with opposed spins and no net moment, has a gap that is 0.08 eV wider."]}, "run_times": {"this_property": ["r²SCAN single point with electric field gradients (6 atoms, 400 k-points, spin-polarised): 29 s on 4 vCPUs (AMD EPYC).", "r²SCAN single point (6 atoms, 400 k-points, spin-polarised): 62 s on 4 vCPUs (Intel Xeon).", "Together these used 6.1 vCPU-minutes."]}}